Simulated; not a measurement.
{"formula": "La4Ge3S12", "space_group": "R3c", "property": "second-order optical susceptibility", "method": {"name": "r²SCAN perturbation theory to third order, for the electrons at low frequency with the ions held", "program": "The DFT code, with our own scripts for the figures over directions", "known_error": "In our tests on 17 crystals with gaps over 1.5 eV in r²SCAN, a main entry was typically 15% from the one measured with infrared light and at worst 3 times it, in NaNO₂, and small entries were far rougher."}, "notes": ["The response has local fields but no excitons, and keeps r²SCAN's own gap, which is about 2.4 eV on its k-mesh, though a mesh can miss the band edges.", "d is half of χ⁽²⁾, in Voigt's notation with x along a and z along c. Symmetry, and Kleinman's at low frequency, gives the entries that aren't listed, and all change sign in the inverted crystal.", "A powder's d is Kurtz and Perry's root mean square over orientations, which ignores phase matching. The largest d is a size, without its sign.", "The remaining notes are on the crystal's structure and ground state.", "The gap in r²SCAN is typically 20 to 30% too narrow, by our tests."], "values": {"powder_d_pm_per_V": 5.95, "largest_d_with_pump_and_harmonic_polarised_alike_pm_per_V": 9.08, "light_polarised_for_that_d": "at θ = 70° from z and φ = −30° from x", "d_pm_per_V": {"d22": -6.86, "d31": -3.85, "d33": 2.58}, "refractive_indices_for_light_polarised": {"across c": 2.53, "along c": 2.539}, "miller_ratio_pm_per_V": 0.037}, "structure": {"cell": {"a": 19.599, "c": 8.142}, "sites": [["La", "6a", 0, 0, 0], ["La", "18b", 0.0032, 0.2311, 0.2056], ["Ge", "18b", 0.1462, 0.4667, 0.3222], ["S", "18b", 0.0633, 0.3946, 0.5182], ["S", "18b", 0.0857, 0.2011, 0.501], ["S", "18b", 0.1242, 0.0606, 0.7506], ["S", "18b", 0.1539, 0.3794, 0.1645]], "relaxed_in": "r²SCAN", "starting_structure": "a calculated one from the Materials Project"}, "ground_state": {"method": "r²SCAN", "program": "dft", "energy_above_hull_meV_per_atom": 0, "magnetic_order": "none"}, "notes_on_the_results": {"notes": ["Miller's ratio is the powder's d over the cube of the mean linear susceptibility. The run bounds its own numerical error at 0.03 pm/V in an entry of d."]}, "run_times": {"this_property": ["r²SCAN DFPT Raman tensors and χ⁽²⁾ with their ground state (38 atoms, 3×3×3 k-mesh, further k-points of its own for the field's response): 4.6 min on 16 vCPUs (Intel Xeon)."]}}